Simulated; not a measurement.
{"formula": "RbNdTe2", "space_group": "R-3m", "property": "Seebeck coefficient against doping and temperature", "of": {"carriers": "holes"}, "method": {"name": "Boltzmann equation at a constant relaxation time, on r²SCAN's bands with spin–orbit coupling and without rVV10", "program": "VASP 6.6.1 and BoltzTraP2 26.3.1", "known_error": "In our only tests with gaps over 1 eV in r²SCAN, on three oxides and TiCoSb, whose gaps reach 2.2 eV, it fell short of all 14 measured coefficients, typically by a third. Our checks add no k-points between the lines that a note describes, so a value can occasionally be off by several times what they show, above all where many bands cross near an edge, as in a supercell."}, "notes": ["The bands are VASP's, with its own PAW files, since our DFT code can't give spin–orbit coupling with the PAW files that we made to hold 4f in the core. So their gap without the coupling can differ from the ground state's.", "Each mass is that of one parabolic band with as many holes and the same conductivity or Seebeck coefficient.", "The values without an axis are for grains of all orientations side by side.", "While one sign of carrier conducts, the coefficient depends on how the relaxation time changes with energy, and not on its length. The second set of values has scattering in proportion to the density of states, which in doped crystals missed measurements by more, nearly always falling short, and sometimes had the wrong sign.", "The highest power factor is sought among the dopings of 10¹⁷ to 10²¹ per cm³ that give the coefficient the carriers' own sign, and leave the Fermi level within 0.5 eV of the gap.", "Doping only moves the Fermi level in the static crystal's bands, which is crude at 10²¹ per cm³. Phonon drag and polarons are left out, and whether the crystal can be so doped or so heated isn't calculated.", "The remaining notes are on the crystal's structure and ground state.", "Nd is calculated as trivalent, with its 4f electrons held in the core, so their moment and levels are left out. Its PAW file is pslibrary's, regenerated with an added f projector that was set by agreement with VASP.", "The gap in r²SCAN+rVV10 is typically 20 to 30% too narrow, by our tests.", "With spin–orbit coupling a gap in r²SCAN+rVV10 is usually too narrow, so it needn't be nearer the real one than the gap without.", "The ground state's values with spin–orbit coupling are our DFT code's without it, plus the changes that VASP finds in r²SCAN, since our DFT code can't add it with our PAW files that hold 4f electrons in the core."], "caution": "The crystal's structure or ground state is in some doubt; see the notes after the results.", "values": {"net_doping_per_cm3": [1e+18, 1e+19, 1e+20, 1e+21], "seebeck_coefficient_microvolt_per_K": {"300 K": [401, 213, 79, 26], "600 K": [509, 314, 146, 54], "900 K": [576, 382, 201, 81]}, "seebeck_coefficient_with_scattering_by_density_of_states_microvolt_per_K": {"300 K": [340, 152, 26, -4], "600 K": [433, 238, 72, -5], "900 K": [493, 298, 116, 3]}, "seebeck_coefficient_by_axis_microvolt_per_K": {"a": {"300 K": [402, 214, 80, 24], "600 K": [509, 314, 144, 50], "900 K": [574, 380, 198, 79]}, "c": {"300 K": [389, 199, 60, 43], "600 K": [506, 313, 167, 77], "900 K": [601, 413, 243, 101]}}, "conductivity_over_relaxation_time_1e18_per_ohm_m_s": {"300 K": [0.069, 0.66, 5.1, 25], "600 K": [0.054, 0.53, 4.4, 24], "900 K": [0.043, 0.42, 3.8, 22]}, "conductivity_over_relaxation_time_by_axis_1e18_per_ohm_m_s": {"a": {"300 K": [0.096, 0.93, 7.2, 33], "600 K": [0.076, 0.74, 6.3, 32], "900 K": [0.06, 0.59, 5.3, 30]}, "c": {"300 K": [0.014, 0.13, 0.79, 9.0], "600 K": [0.0097, 0.094, 0.75, 8.3], "900 K": [0.0083, 0.082, 0.75, 7.5]}}, "undoped_seebeck_coefficient_microvolt_per_K": {"600 K": -43, "900 K": -114}, "undoped_seebeck_coefficient_with_scattering_by_density_of_states_microvolt_per_K": {"600 K": 645, "900 K": 355}, "undoped_seebeck_coefficient_by_axis_microvolt_per_K": {"a": {"600 K": 66, "900 K": -50}, "c": {"600 K": -747, "900 K": -531}}, "undoped_conductivity_over_relaxation_time_1e18_per_ohm_m_s": {"600 K": 2.6e-05, "900 K": 0.003}, "undoped_conductivity_over_relaxation_time_by_axis_1e18_per_ohm_m_s": {"a": {"600 K": 3.4e-05, "900 K": 0.0038}, "c": {"600 K": 1e-05, "900 K": 0.0012}}, "undoped_carriers_of_each_sign_per_cm3": {"600 K": 240000000000000.0, "900 K": 3.2e+16}, "fermi_level_below_the_valence_band_top_eV": {"300 K": [-0.06, 0.01, 0.13, 0.39], "600 K": [-0.18, -0.05, 0.1, 0.38], "900 K": [-0.33, -0.15, 0.05, 0.36]}, "conductivity_mass_in_electron_masses": {"300 K": [0.41, 0.43, 0.56, 1.1], "600 K": [0.52, 0.54, 0.64, 1.2], "900 K": [0.66, 0.67, 0.75, 1.3]}, "seebeck_mass_in_electron_masses": {"300 K": [0.49, 0.5, 0.59, 0.87], "600 K": [0.56, 0.57, 0.63, 0.9], "900 K": [0.64, 0.65, 0.69, 0.94]}, "highest_power_factor_over_relaxation_time_1e10_W_per_m_K2_s": {"300 K": 3.5, "600 K": 9.4, "900 K": 17}, "doping_at_that_power_factor_per_cm3": {"300 K": 4e+19, "600 K": 1e+20, "900 K": 3e+20}, "seebeck_coefficient_at_that_power_factor_microvolt_per_K": {"300 K": 128, "600 K": 141, "900 K": 138}, "gap_of_these_bands_eV": 1.28}, "structure": {"cell": {"a": 4.608, "c": 25.35}, "sites": [["Rb", "3a", 0, 0, 0], ["Nd", "3b", 0, 0, 0.5], ["Te", "6c", 0, 0, 0.2361]], "relaxed_in": "r²SCAN+rVV10", "starting_structure": "a measured one from the Crystallography Open Database"}, "ground_state": {"method": "r²SCAN+rVV10", "program": "our DFT code", "energy_above_hull_meV_per_atom": 0, "magnetic_order_without_4f_moments": "none"}, "notes_on_the_results": {"notes": ["The bands have a gap of 1.28 eV, against a gap of 1.57 eV without spin–orbit coupling. The 4f electrons of Nd are held in the core. That leaves out their moments, which would scatter the carriers, and their levels, which may lie in the gap and trap them.", "Within 0.3 eV of their top, the valence bands have maxima at Γ (one valley) and at Γ (one valley, 0.22 eV lower).", "The sums count the calculated bands' states within 1.2 eV of the band edges, with BoltzTraP2's limit on the Fermi function's argument (fd._FD_XMAX) set to 60. For the second set, our script finds the mean squared velocity at each energy in bins of 0.005 meV, on up to eight randomly shifted k-meshes.", "BoltzTraP2 interpolated the bands from 401 k-points that symmetry leaves distinct, and misses further points near the edges by about 1 meV. The crystal's lattice planes lie up to 8.5 Å apart, so each k-point near a band edge was put on a line of 16 across the zone, at right angles to those planes. As a check, the sums were repeated with lines of half as many, and with a Fourier series that is smoother from one line to the next, each time with other random shifts. That changes the given tables of Seebeck coefficients and conductivities by 1% or less, with a coefficient's size taken as at least 86 μV/K and at most 500.", "The undoped values hang on the gap, and the coefficient above all on the assumption that electrons and holes have the same relaxation time. At 600 and 900 K the two sets disagree even in its sign, so the bands alone don't settle it. At 600 and 900 K they hold only for a perfect crystal, since a real one's defects can outnumber so few carriers. At 300 K so few carriers cross the gap that they aren't given.", "The remaining notes are on the crystal's structure and ground state.", "The ground state's band edges weren't searched for again with spin–orbit coupling, so its gap with that may be too wide."]}, "run_times": {"this_property": ["VASP, r²SCAN single point, 2 runs (4 atoms): 20 s (32 k-points, light settings) and 63 s (196 k-points) on 4 vCPUs (AMD EPYC).", "VASP, r²SCAN single point with band energies (4 atoms, 64 k-points, bands at 63 k-points): 94 s on 4 vCPUs (AMD EPYC).", "VASP, r²SCAN+SOC single point with band energies, 4 runs (4 atoms, 64 k-points): from 2.6 min (bands at 35 k-points) to 11 min (bands at 231 k-points) on 16 vCPUs, summing to 22 min.", "BoltzTraP2, band interpolation and Boltzmann transport, 3 runs (4 atoms, 6 bands): from 15 s to 17 s (both of those: 401 irreducible k-points) on 4 vCPUs (AMD EPYC), summing to 47 s.", "BoltzTraP2, band interpolation and search for valleys (4 atoms, 6 bands, 176 irreducible k-points): 5 s on 4 vCPUs (AMD EPYC).", "Together these used 6.0 vCPU-hours."]}}